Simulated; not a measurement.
{"formula": "Ba4ZnGa3", "space_group": "Pmm2", "property": "orbital make-up of the electronic states", "method": {"name": "r²SCAN, with Löwdin's projections of the states", "program": "our DFT code", "known_error": "In our tests on 61 crystals, our DFT code and VASP agreed within 0.05 eV on a centre and 1 point on a share nine times in ten, but another choice of orbitals often changes a share by 10 to 60% of itself, and typically moves a centre by 0.1 eV, or by 0.3 for an early metal's d and 0.7 for a metal's p."}, "notes": ["Our DFT code projects the states on free atoms' orbitals, made orthogonal by Löwdin's method, and our own script averages over energy, so counts and shares are approximate.", "A shell's centre is the mean energy of the middle 80% of its filled states, over all its element's atoms, and its marks are the means around their 10% and 90% points. Its count includes its share of the bonds, so a formally empty shell has one too.", "In our tests against measurement (in arXiv:1505.05245 and arXiv:2007.11150), r²SCAN put the d states of Zn and Cd 1.6 to 3.2 eV too high.", "Energies are from the Fermi level, and states are counted down to −17 eV. A shell may have gaps between its marks, so its centre is a mean and needn't be a level. Weight in a distant band can pull a mark far out, and the centre too.", "Densities of states are of both spins, and are converged to about 5%, except beside narrow peaks and in dips. Those at the Fermi level are averaged over about 0.1 eV, so beside a steep edge they take in its tail.", "The rest of the states lies in shells that aren't named, such as most elements' outer s, or in no orbital, as between the atoms. Most metals' empty p shells aren't projected on, so their neighbours' counts and shares take in part of that weight.", "The empty d shell of Ba is projected on for the shares, and not for the counts.", "The d shell of Ba is wide enough to take in part of the neighbours' states, so its weight at the Fermi level can be too high.", "These states are calculated without spin–orbit coupling, which would split Ba 5p."], "caution": "The crystal's structure or ground state is in some doubt; see the notes after the results.", "structure": {"cell": {"a": 5.377, "b": 4.606, "c": 11.166}, "sites": [["Ba", "1a", 0, 0, 0], ["Ba", "1b", 0, 0.5, 0.2972], ["Ba", "1c", 0.5, 0, 0.5026], ["Ba", "1d", 0.5, 0.5, 0.7976], ["Zn", "1a", 0, 0, 0.6884], ["Ga", "1b", 0, 0.5, 0.6074], ["Ga", "1c", 0.5, 0, 0.1993], ["Ga", "1d", 0.5, 0.5, 0.0999]], "relaxed_in": "r²SCAN", "starting_structure": "a guess, made by putting other elements into a known structure and scaling its cell"}, "values": {"filled_shells": {"Ba 5p": {"electrons_per_atom": 6.0, "centre_eV": -14.25, "lower_mark_eV": -14.6, "upper_mark_eV": -14.0}, "Zn 3d": {"electrons_per_atom": 10.0, "centre_eV": -7.38, "lower_mark_eV": -7.6, "upper_mark_eV": -7.2}, "Ga 4s": {"electrons_per_atom": 1.4, "centre_eV": -6.01, "lower_mark_eV": -7.7, "upper_mark_eV": -3.0}, "Ga 4p": {"electrons_per_atom": 3.1, "centre_eV": -1.62, "lower_mark_eV": -6.3, "upper_mark_eV": -0.3}}, "states_at_the_fermi_level_per_eV_per_atom": 0.77, "mean_states_per_eV_per_atom_in_ranges_from_the_fermi_level": {"−1.5 to 0 eV": 0.72, "−0.3 to 0 eV": 0.78, "0 to 0.3 eV": 0.81, "0 to 1.5 eV": 0.87}, "shares_at_the_fermi_level_percent": {"Ba 5d": 56, "Ga 4p": 33, "Ga 4s": 1, "the rest": 10}, "states_at_the_fermi_level_per_eV_per_atom_of_its_element": {"Ba 5d": 0.86, "Zn 3d": 0.011, "Ga 4s": 0.022, "Ga 4p": 0.67}}, "ground_state": {"method": "r²SCAN", "program": "our DFT code", "energy_above_hull_meV_per_atom": 31, "magnetic_order": "ferromagnetic", "kind_of_order_is_decided_in_this_method": false}, "notes_on_the_results": {"notes": ["Within 1.5 eV of the Fermi level the density of states, per eV and atom and averaged over about 0.1 eV, is highest (1.23) at +1.20 eV. Within 1.5 eV of the Fermi level it is lowest (0.43) at −0.50 eV.", "The remaining notes are on the crystal's structure and ground state.", "The crystal's relaxation moved far from the starting structure.", "The magnetic order is undecided, since the lowest states are too close to rank with confidence. DFT often gives a metal weak moments that the real one lacks, so this one's may not be real."]}, "run_times": {"this_property": ["Our DFT code, r²SCAN single point with density of states, 2 runs (8 atoms, 224 k-points, 1,008-point k-mesh for the density of states, spin-polarised): 3.2 to 3.6 min each on 16 vCPUs (Intel Xeon).", "Of these, the runs added for the analysis of the shells (methods run: r²SCAN) used 58 vCPU-minutes.", "Of these, the runs added for the analysis of the Fermi level (methods run: r²SCAN) used 51 vCPU-minutes.", "A calculation may also rest on runs that weren't added for it."]}}